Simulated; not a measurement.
{"formula": "ScAl2", "space_group": "Fd-3m", "property": "relaxed structure and ground state", "method": {"name": "revPBE+D3", "program": "dft", "in_general": "The crystal is relaxed with density functional theory in a plane-wave PAW code, using revPBE+D3, with spin. That is revPBE, a GGA functional, with the D3(BJ) correction for dispersion forces. DFT starts from a learned potential's guess (PET-MAD or PET-OMat) where that lies near the starting structure, and from the starting structure too where the guess goes far. A few collinear magnetic orders are tried wherever a moment survives, and the relaxation keeps the starting symmetry unless such an order lowers it. All this is at 0 K, for perfectly ordered crystals, without zero-point energy, spin–orbit coupling or a Hubbard U."}, "structure": {"origin_choice": 2, "cell": {"a": 7.447}, "sites": [["Sc", "8a", 0.125, 0.125, 0.125], ["Al", "16d", 0.5, 0.5, 0.5]], "relaxed_in": "revPBE+D3", "starting_structure": "a calculated one from the Materials Project", "before_relaxation": {"space_group": "Fd-3m", "origin_choice": 2, "cell": {"a": 7.555}, "sites": [["Sc", "8a", 0.125, 0.125, 0.125], ["Al", "16d", 0.5, 0.5, 0.5]]}}, "values": {"volume_Å3_per_atom": 17.21, "density_g_per_cm3": 3.18, "formation_energy_eV_per_atom": -0.51, "band_gap_eV": 0.0, "magnetic_order": "none"}, "notes_on_the_results": {"notes": ["Relaxed ScAl₂: space group Fd-3m, 6 atoms in the primitive cell, 17.21 Å³ per atom, 3.18 g/cm³", "Neighbours: Sc has 12 Al at 3.09 Å and 4 Sc at 3.22 Å. Al has 6 Al at 2.63 Å and 6 Sc at 3.09 Å [icosahedron].", "Formation energy: −0.510 eV per atom, from hcp Sc (space group P6_3/mmc) and fcc Al (space group Fm-3m).", "Magnetism: no moments. No lower state came from starting with parallel or opposed spins.", "Band gap (revPBE+D3): none, so it is a metal. The density of states at the Fermi level, averaged over about 0.1 eV, is 0.61 per eV per atom."]}, "run_times": {"this_calculation": ["revPBE+D3 single point, 12 runs: from 4 s (6 atoms, 7×7×7 k-mesh, spin-polarised, light settings) to 9 s (12 atoms, 216 k-points, spin-polarised, light settings) on 4 vCPUs, summing to 64 s.", "revPBE+D3 relaxation (6 atoms, 7×7×7 k-mesh, 5 steps): 5 s on 4 vCPUs (AMD EPYC).", "revPBE+D3 single point with band energies (6 atoms, 432 k-points, bands at 83 k-points): 7 s on 4 vCPUs (Intel Xeon).", "s-dftd3, D3 dispersion energies at several volumes (6 atoms): 1 s on 4 vCPUs (AMD EPYC).", "Together these used 5.1 vCPU-minutes."]}}